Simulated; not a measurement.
{"step": "CH3N(CH3)CHCH2* → CH3N(CH3)CCH2* + H*", "face": "NiAl(110)", "about": "Part of a network of reactions for the thermal atomic layer deposition of NiAl on itself. The slab was cut from the crystal at rev-vdW-DF2's lattice (a = 2.881 Å), and is 6.2 Å thick, with its lowest 50% of atoms held and Al and Ni outermost. In rev-vdW-DF2 it had the lowest surface energy of 8 endings of 5 low-index faces that aren't polar, each in its smallest cell, at chemical potentials midway between those of the film's equilibria with its two neighbouring solids. In rev-vdW-DF2's tests of this slab with Cl, CO and an adatom, a finer k-mesh than the energies' moved an energy of adsorption by up to 0.02 eV (1.2%), a wider cell (where the site was the same) by 0.01 eV (1.1%), and more held layers by 0.04 eV (2.9%), where the percentages are of those energies' mean size.", "method": "Plane-wave PAW DFT in our DFT code. rev-vdW-DF2 made the structures and vibrations, from starts that learned potentials proposed, and r²SCAN+rVV10, optB88-vdW and RPBE are single points on those structures. optB88-vdW is close kin to rev-vdW-DF2, so their agreement shows little, and RPBE has no dispersion, so it binds large fragments too weakly. A star marks what is adsorbed. Each fragment is alone in its cell on a clean face, where a film that grows is crowded and rough. Energies are electronic, with no zero-point energy unless they say so. The slab is Al32Ni32, with its lowest 32 atoms held, in a cell of 0.94 nm² by 25 Å, with a dipole correction. Its k-mesh is 2×2 shifted for structures and 3×3 for energies, which are extrapolated from a Gaussian smearing of 0.2 eV. Each energy had a search for lower electronic states. rev-vdW-DF2's also tested for a magnet, and the other methods have spin only where it found one. Wavenumbers are with the slab held still, so by the reduced mass the stretch of a bond to one of its atoms is too low, by up to about half where that atom is much the lighter. Reactants and products are each at their lowest found, and apart, from runs that aren't among those timed here. Free molecules and solids were relaxed in rev-vdW-DF2 too, in cells and meshes of their own, and each method has one cutoff for them and the slab. Atoms count as bonded within 1.22 times the sum of their covalent radii plus 0.1 Å, and hollows of different stacking aren't told apart.", "search": "The learned potential PET-MAD began 18 scans and 40 guesses with the bonds half made, and refined the lowest, which it also tried at 24 other places. Another learned potential climbed from 32 copies of the lowest tops. DFT tried 3 of the lowest paths, and a lower one may exist. Moves between sites and conformers are taken to be faster than the step. One calculator jumped between all these structures, which is the likely cause of any warning on its trajectory's energy.", "known_errors": ["Against 15 barriers of small molecules on Ru, Rh, Ir and NiAl, derived from measurements (three are those of functionals that match molecular beams, one of them RPBE), the mean absolute error was 0.41 eV (46% of the mean size) in rev-vdW-DF2, 0.50 (55%) in r²SCAN+rVV10, 0.35 (39%) in optB88-vdW and 0.16 (18%) in RPBE. On average rev-vdW-DF2 put the 7 from the gas 0.56 eV (77%) too low, the 5 splittings on the surface 0.29 eV (31%) too low and the 3 recombinations 0.28 eV (22%) too high. In rev-vdW-DF2, 29 differences between them of over 0.2 eV (0.87 on average) were 58% off, and 86% had the right sign. So rev-vdW-DF2 missed our pass mark (0.2 eV and 25%, with differences under 50% off and 85% right in sign). RPBE met it. Trends between faces are barely tested. No measured case had a halogen, a precursor or a large ligand, or was on Mo or a silicide.", "A random 162 steps were searched again on PET-MAD alone, about three times as hard and from another seed. In rev-vdW-DF2 its top was over 0.1 eV lower (about 14% of a typical barrier) in 24, and that much higher in 11. Only 10 of the lower ones were converged saddles that lead to the products, and those were at most 0.5 eV lower.", "As a test of the program alone, VASP made r²SCAN+rVV10 single points on the same structures for 1099 steps of smaller fragments without spin. Its barriers differed from our DFT code's by a mean 0.004 eV (0.6% of their mean size), and by at most 0.03."], "outcome": "The top is a saddle that was converged on DFT's forces, with a negative curvature along its mode. DFT relaxations from its two sides gave the structures before and after it. Those could stop at 0.05 eV/Å, so either may be a shelf and no true minimum.", "top_above_the_reactants_eV": {"rev-vdW-DF2": 1.02, "r²SCAN+rVV10": 1.01, "optB88-vdW": 1.05, "RPBE": 1.1, "range": "0.09 eV, 9% of their mean size (0.04 eV without RPBE)"}, "top_above_the_free_molecule_eV": {"rev-vdW-DF2": 0.09, "r²SCAN+rVV10": -0.16, "optB88-vdW": 0.14, "RPBE": 1.41, "range": "1.57 eV, 349% of their mean size (0.30 eV without RPBE)", "signs": "differ"}, "reaction_energy_eV": {"rev-vdW-DF2": 0.07, "r²SCAN+rVV10": -0.05, "optB88-vdW": 0.09, "RPBE": 0.25, "range": "0.30 eV, 261% of their mean size (0.14 eV without RPBE)", "signs": "differ"}, "rates": {"about": "By transition-state theory, at kT/h over the highest in free energy of the top and the two sides, with no tunnelling, diffusion or count of equivalent paths. Where two fragments meet, a constant is per site, and is to be multiplied by both coverages. The adsorbate's atoms vibrate harmonically on a rigid slab, with imaginary modes and those under 50 cm⁻¹ raised to that, which understates the entropy of what is loosely bound.", "°C": [200, 300, 400], "forward": {"rev-vdW-DF2_zero_point_change_to_the_top_eV": -0.18, "rev-vdW-DF2_prefactor_over_the_top_at_300_°C_per_s": "1.3e+13", "log10_rate_constant_per_s": {"rev-vdW-DF2": [4.0, 5.7, 6.9], "r²SCAN+rVV10": [4.2, 5.8, 7.0], "optB88-vdW": [3.8, 5.5, 6.7], "RPBE": [3.2, 5.0, 6.3], "range": [1.0, 0.8, 0.7], "range_without_RPBE": [0.4, 0.3, 0.3]}}, "backward": {"rev-vdW-DF2_zero_point_change_to_the_top_eV": -0.02, "rev-vdW-DF2_prefactor_over_the_top_at_300_°C_per_s": "2.9e+13", "log10_rate_constant_per_s": {"rev-vdW-DF2": [3.5, 5.3, 6.6], "r²SCAN+rVV10": [2.4, 4.4, 5.8], "optB88-vdW": [3.4, 5.3, 6.5], "RPBE": [4.5, 6.2, 7.3], "range": [2.1, 1.8, 1.5], "range_without_RPBE": [1.1, 0.9, 0.8]}}, "from_the_gas": {"about": "Of an ideal gas that is trapped at every collision, and then either leaves or takes this step, on 15 sites a nm².", "collisions_per_site_and_s_at_10_Pa": [9600.0, 8700.0, 8000.0], "log10_chance_per_collision": {"rev-vdW-DF2": [-5.3, -5.2, -5.1], "r²SCAN+rVV10": [-2.6, -3.0, -3.2], "optB88-vdW": [-5.8, -5.6, -5.5], "RPBE": [-19.4, -16.8, -15.0], "range": [16.8, 13.8, 11.8], "range_without_RPBE": [3.2, 2.6, 2.3]}}}, "in_rev-vdW-DF2": {"apart": {"CH3N(CH3)CHCH2*": "C to 1 Ni (×2); N to 1 Al", "CH3N(CH3)CCH2*": "C to 1 Ni; C to 1 Al and 1 Ni; N to 1 Al", "H*": "H to 1 Al and 2 Ni"}, "along_the_path": {"before": {"eV_against_the_top_on_the_structures_mesh": -0.91, "parting_C4–H5_Å": 1.09, "bonded": "N to 1 Al"}, "top": {"eV_against_the_top_on_the_structures_mesh": 0.0, "parting_C4–H5_Å": 1.61, "bonded": "C to 1 Al and 1 Ni; H to 1 Ni; N to 1 Al"}, "after": {"eV_against_the_top_on_the_structures_mesh": -0.37, "parting_C4–H5_Å": 2.5, "bonded": "C to 1 Al and 1 Ni; H to 1 Al and 1 Ni; N to 1 Al"}}, "at_the_top": {"bonds_to_the_slab_Å": {"C4–Ni(s)": [1.97], "C4–Al(s)": [2.44], "H5–Ni(s)": [1.51], "N6–Al(s)": [2.12]}, "own_bonds_Å": {"C1–C4": 1.36, "C4–N6": 1.48, "N6–C7": 1.49, "N6–C11": 1.48}, "bader_charge_e": -0.61, "bader_charges_e": {"C1": -0.13, "C4": -0.09, "N6": -1.12, "C7": 0.28, "C11": 0.28}, "work_function_eV": {"clean": 4.89, "with_it": 3.6}, "d_band_centre_of_the_bonded_atoms_when_clean_eV": -1.53, "largest_move_of_a_slab_atom_Å": 0.2, "wavenumbers_cm-1": "873i 80 91 115 178 211 239 255 312 343 369 436 476 508 581 693 738 826 909 996 1051 1070 1138 1155 1206 1330 1374 1404 1414 1423 1435 1445 1488 1807 2911 2916 2987 2993 3017 3018 3022 3108", "structure_Å": "C1 0.00 0.00 2.47; H2 -0.50 0.44 3.34; H3 1.00 0.38 2.23; C4 -0.53 -1.02 1.74; H5 0.48 -2.23 1.40; N6 -1.85 -1.58 2.10; C7 -1.72 -2.87 2.83; H8 -2.72 -3.28 2.99; H9 -1.21 -2.70 3.80; H10 -1.14 -3.58 2.22; C11 -2.72 -0.68 2.90; H12 -3.72 -1.13 2.92; H13 -2.34 -0.57 3.93; H14 -2.78 0.30 2.41; Al(s) -0.69 0.67 -0.01; Ni(s) 0.14 -1.72 0.02; Al(s) -2.45 -1.77 0.08"}}, "notes": ["In RPBE the reactant lies above the free molecule at this structure, so that method's rates here mean little.", "No barrier was sought between the gas and its adsorbed state."], "run_times": ["a search for a fragment's poses with the learned potential PET-MAD (78 atoms): 558 s on 16 vCPUs (AMD EPYC).", "a search for a step's saddles with the learned potential PET-MAD (78 atoms): 925 s on 16 vCPUs (AMD EPYC).", "rev-vdW-DF2 search for a saddle and its ends in our DFT code, with the learned potential PET-MAD choosing the steps, 2 runs (78 atoms): 322 to 935 s each on 16 vCPUs (Intel Xeon).", "rev-vdW-DF2 relaxation of a slab in our DFT code (64 atoms): 23 s on 16 vCPUs (AMD EPYC).", "rev-vdW-DF2 single point on a slab in our DFT code, with a search for lower electronic states, 3 runs (64 to 78 atoms): 12 to 448 s each on 16 vCPUs (AMD EPYC, Intel Xeon).", "r²SCAN+rVV10 single point on a slab in our DFT code, with a search for lower electronic states, 2 runs (64 to 78 atoms): 68 to 282 s each on 16 vCPUs (AMD EPYC, Intel Xeon).", "optB88-vdW single point on a slab in our DFT code, with a search for lower electronic states, 2 runs (64 to 78 atoms): 25 to 41 s each on 16 vCPUs (AMD EPYC).", "RPBE single point on a slab in our DFT code, with a search for lower electronic states, 2 runs (64 to 78 atoms): 17 to 85 s each on 16 vCPUs (AMD EPYC, Intel Xeon).", "searches for saddles and their ends with a learned potential, and not DFT (78 atoms): 26 s on one shared H100.", "rev-vdW-DF2 force constants of an adsorbate by finite differences in our DFT code, 3 runs (78 atoms): 281 to 364 s each on 16 vCPUs (AMD EPYC, Intel Xeon)."]}